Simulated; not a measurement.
{"formula": "CsCl", "space_group": "Pm-3m", "property": "the optical frequencies, with the atoms that move in each", "method": {"name": "lattice dynamics at Γ, starting from the crystal as relaxed in HSE06", "program": "our DFT code", "run_in": "HSE06", "as_run": ["Our DFT code calculated the vibrations at Γ by perturbation theory in HSE06, for the relaxed crystal."], "in_general": "The harmonic frequencies at the zone centre of the primitive cell are calculated in the ground state's own method and magnetic order, for a metal or an insulator. They leave out the longitudinal shift, anharmonicity and the rest of the zone, so they can't show that a crystal is stable. Against 15 or more crystals' measurements, r²SCAN's and HSE06's highest frequency was typically 2 or 3% off, more if soft. Our DFT code gives the force constants, or VASP the forces on displaced atoms, from which our own scripts take them. The scripts impose the crystal's symmetry and the acoustic sum rule, and find the modes."}, "notes": ["Our DFT code calculated the vibrations at Γ by perturbation theory in HSE06, for the relaxed crystal."], "structure": {"cell": {"a": 4.175}, "sites": [["Cs", "1a", 0, 0, 0], ["Cl", "1b", 0.5, 0.5, 0.5]], "relaxed_in": "HSE06", "starting_structure": "a measured one from the Crystallography Open Database"}, "values": {"lowest_optical_vibration_at_Γ_in_cm⁻¹": 80, "highest_vibration_at_Γ_without_the_longitudinal_shift_in_cm⁻¹": 80}, "notes_on_the_results": {"notes": ["Optical vibrations at Γ in cm⁻¹: 80 (×3). Its kinetic energy is 79% Cl and 21% Cs. In a polar crystal these are the transverse frequencies.", "Each element's frequency in cm⁻¹, if one of its atoms moved in every primitive cell, all in step, with the other atoms held, as a root mean square over sites and directions: Cs 37 and Cl 71. The root mean square of all the frequencies at Γ, with the three acoustic ones as zero, is 57 cm⁻¹."]}, "run_times": {"this_calculation": ["Our DFT code, HSE06 DFPT Γ-point phonons with their ground state (2 atoms, 128 k-points): 38 s on 16 vCPUs (Intel Xeon)."]}}